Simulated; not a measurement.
{"formula": "CaRhRuO6", "space_group": "P-31c", "property": "Bader charges", "method": {"name": "r²SCAN, with Bader's analysis of the density", "program": "our DFT code", "known_error": "In our tests on over 100 crystals, our DFT code's and VASP's mean charges of an element differed by 0.01 e in the median, and by about 0.3 e at most, in perchlorates, where our DFT code's match a calculation with all the electrons."}, "notes": ["A Bader charge is not an oxidation state: in a salt it's usually smaller, and in an alloy it also counts how the atoms share the space.", "Our own script averages the atoms' charges, and gives any maximum of the density on a bond between two like atoms of a non-metal or metalloid to those atoms.", "The remaining notes are on the crystal's structure and ground state.", "The ground state leaves out spin–orbit coupling, which is strong on Rh and Ru, and can change or remove the moments, and with them the order and any gap.", "r²SCAN can choose the wrong magnetic order, or give one to a crystal that really has none."], "caution": "The crystal's structure or ground state is in some doubt; see the notes after the results.", "values": {"mean_charges_e": {"Ca": 1.68, "Rh": 1.78, "Ru": 2.19, "O": -0.94}, "mean_basin_volumes_Å3": {"Ca": 12.5, "Rh": 10.5, "Ru": 9.6, "O": 13.5}}, "structure": {"cell": {"a": 5.18, "c": 9.759}, "sites": [["Ca", "2b", 0, 0, 0], ["Rh", "2c", "1/3", "2/3", 0.25], ["Ru", "2d", "2/3", "1/3", 0.25], ["O", "12i", 0.0046, 0.3782, 0.6425]], "relaxed_in": "r²SCAN", "starting_structure": "a calculated one from the Alexandria database"}, "ground_state": {"method": "r²SCAN", "program": "our DFT code", "energy_above_hull_meV_per_atom": 55, "magnetic_order": "antiferromagnetic", "kind_of_order_is_decided_in_this_method": false}, "notes_on_the_results": {"notes": ["The remaining notes are on the crystal's structure and ground state.", "The magnetic order is undecided, since the lowest states are too close to rank with confidence.", "Without a U, the gap in r²SCAN of a compound with moments on an open d shell can be several times too narrow."]}, "run_times": {"this_property": ["Our DFT code, r²SCAN single point with Bader charges (18 atoms, 500 k-points, spin-polarised): 55 s on 16 vCPUs (AMD EPYC)."]}}